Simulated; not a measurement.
{"formula": "GeSi3", "space_group": "P-4m2", "property": "a dopant's or impurity's charge states, levels and formation energy", "of": {"defect": "B on Si's site", "site": ["Si", "1c", 0.5, 0.5, 0.5]}, "series": ["Guests on Si's site in GeSi3 (P-4m2)", "B on Si's site in different crystals"], "results": {"r²SCAN": {"method": {"name": "r²SCAN supercell at one k-point, searched from several starting structures in PBEsol, corrected for its size, and set against HSE06's band edges, with the energies of the states that are stable or nearly so from a larger supercell of 96 atoms at four k-points", "program": "VASP 6.6.1 for the supercells and the alignment of the band edges, and our DFT code for the host's permittivities, gap in HSE06 and competing phases, with our own scripts for the search, the relaxations and the size correction", "known_error": "As it's run here, 23 levels of single acceptors were 0.20 eV from measured ones on average, or 48% of their mean depth, and mostly too deep. It gave no value for 1 more, which may be the harder ones. For impurities of all sorts it missed our pass mark in Ge, since it lacked over a fifth of the levels and it often mistook the change from one guest to another: 29 levels were 24% of the gap off on average, and mostly too high. The tests of the method as it's run here weren't blind: the calculation, and our rules for which values count, were refined after results on those cases had been seen, though nothing was fitted to them. With earlier builds and no larger supercell, a blind test missed our pass mark on 15 acceptors, whose depths were 0.20 eV from measured ones on average (75% of the mean depth), and mostly too large. Formation energies were checked only for 8 interstitial 3d metals in Si, and were 0.43 eV (16%) from measured ones on average, and mostly too low.", "formation_energies": "They are VASP's, all shifted by under 0.01 eV, which is our DFT code's difference from it on single points at a charge of −1, each with its own elements. That is because VASP's PAW files here are lighter."}, "values": {"host_band_gap_in_HSE06_eV": 0.92, "stable_charges": [0, -1], "transition_levels": [{"charges": "0/-1", "rests_on": "a hydrogen-like model with r²SCAN's band mass", "above_valence_band_eV": 0.03, "below_conduction_band_eV": 0.9, "kind": "shallow acceptor"}], "formation_energy_with_fermi_level_at_valence_band_top_eV": {"0": 1.17, "-1": 1.2}, "formation_energy_with_fermi_level_in_mid_gap_eV": 0.73, "growth_for_these_energies": {"favours_the_defect": "most", "chemical_potentials_from_elements_at_0_K_eV": {"B": -0.06, "Si": 0.0}, "in_equilibrium_with": ["the phases into which the crystal would decompose, in its place", "elemental Si", "solid SiB₃ from the Materials Project"]}}, "bader_charges": {"method": "Bader's partition of r²SCAN's density in our DFT code, on VASP's structures and spins, in units of e. They are usually much smaller than formal charges.", "doubt": "For this defect, or for many in silicon, our DFT code warned of the partition, or left some electrons in basins without a nucleus. So all these charges may be far off.", "by_the_cell's_charge": {"−1": {"guest": -1.39, "atom_that_it_replaces": 0.05, "nearest_neighbours": [{"element": "Si", "count": 4, "mean_charge": 0.59, "in_the_perfect_crystal": 0.16}]}}}, "second_code": {"method": "Our DFT code repeated the stable states in r²SCAN as single points on VASP's structures and spins, with its own PAW files and its own energies of the elements. It then searched each for a lower electronic state, with the spin free and the atoms held. The structures, the band edges, any change in a larger supercell and any hydrogen-like estimate are taken from the first calculation, so those aren't checked.", "formation_energy_from_the_elements_in_mid_gap": {"VASP_eV": 0.68, "dft_eV": 0.68, "difference_as_percent": -0.6}, "search_by_charge": {"−1": "It found no state more than 0.05 eV lower."}}}, "HSE06": {"method": {"name": "HSE06 supercell at one k-point, with the atoms relaxed from where r²SCAN left them after a search in PBEsol, and corrected for its size, with r²SCAN's changes of energy in a larger supercell of 96 atoms at four k-points", "program": "Our DFT code, after the semilocal runs in VASP 6.6.1, with our own scripts for the search, the relaxations and the size correction", "known_error": "As it's run here, 22 levels of single acceptors were 0.12 eV from measured ones on average, or 29% of their mean depth. It gave no value for 2 more, which may be the harder ones. For impurities of all sorts it missed our pass mark in Ge, since it lacked over a fifth of the levels and it often mistook the change from one guest to another: 30 levels were 24% of the gap off on average, and mostly too high. The tests of the method as it's run here weren't blind: the calculation, and our rules for which values count, were refined after results on those cases had been seen, though nothing was fitted to them."}, "values": {"host_band_gap_eV": 0.91, "stable_charges": [0, -1], "transition_levels": [{"charges": "0/-1", "rests_on": "a hydrogen-like model with r²SCAN's band mass", "above_valence_band_eV": 0.03, "below_conduction_band_eV": 0.89, "kind": "shallow acceptor"}]}}, "DD-RSH-CAM": {"method": {"name": "DD-RSH-CAM supercell at one k-point, with the atoms relaxed from where r²SCAN left them after a search in PBEsol, and corrected for its size, with r²SCAN's changes of energy in a larger supercell of 96 atoms at four k-points", "program": "Our DFT code, after the semilocal runs in VASP 6.6.1, with our own scripts for the search, the relaxations and the size correction", "known_error": "As it's run here, 20 levels of single acceptors were 0.53 eV from measured ones on average, or 122% of their mean depth, and mostly too deep. We count that as a miss. It gave no value for 4 more, which may be the harder ones. For impurities of all sorts it missed our pass mark in Ge, since it lacked over a fifth of the levels and it often mistook the change from one guest to another: 30 levels were 23% of the gap off on average, and mostly too high. The tests of the method as it's run here weren't blind: the calculation, and our rules for which values count, were refined after results on those cases had been seen, though nothing was fitted to them."}, "values": {"host_band_gap_eV": 0.86, "stable_charges": [0, -1], "transition_levels": [{"charges": "0/-1", "rests_on": "a hydrogen-like model with r²SCAN's band mass", "above_valence_band_eV": 0.03, "below_conduction_band_eV": 0.84, "kind": "shallow acceptor"}]}}}, "agreement": "The functionals r²SCAN, HSE06 and DD-RSH-CAM agree that this defect can turn negative (an acceptor level), and that it is stable at a charge of 0 and −1. A level counts here however deep it is, and needn't dope the crystal. The one level that can be compared is (0/−1): r²SCAN, HSE06 and DD-RSH-CAM make it shallow by the same hydrogen-like model, and differ by under 1% of the gap. These results aren't independent: the hybrids start from r²SCAN's structures and spins, or from each other's, and try no other charge, and r²SCAN takes HSE06's band edges.", "formation_energy_from_the_elements_in_mid_gap": {"about": "The guest comes from its element at 0 K, and any atom that it replaces returns to its own, so no compound limits their chemical potentials. The Fermi level is in the middle of HSE06's gap, and each method has its own lowest charge there. The elements have r²SCAN's structures and magnetic orders in each method, but for weak moments and moves worth under 0.05 eV, and any change that r²SCAN found in a larger supercell is added in each. Unless it's noted otherwise, the r²SCAN and rev-vdW-DF2 values are VASP's, shifted by our DFT code's difference from it on single points in r²SCAN. The HSE06 value comes from the same code and supercells as its levels, with no dispersion forces. The rev-vdW-DF2 value comes from single points in VASP on r²SCAN's structures and spins, at each charge within 0.5 eV of the lowest in r²SCAN. HSE06's and rev-vdW-DF2's formation energies haven't been checked against measurements.", "r²SCAN": {"program": "VASP, shifted towards our DFT code", "charge": -1, "energy_eV": 0.68}, "HSE06": {"program": "our DFT code", "charge": -1, "energy_eV": 0.73, "by_charge_with_fermi_level_at_valence_band_top_eV": {"−1": 1.19}}, "rev-vdW-DF2": {"program": "VASP, shifted towards our DFT code", "charge": -1, "energy_eV": 0.42}, "agreement": {"on_the_sign": "they agree", "spread_eV": 0.31, "spread_as_percent_of_the_mean_size": 51}}, "explaining_quantities": {"about": "These are for the first supercell, and the charges that came out stable, except those whose energy is only an estimate. Each functional relaxes from the last one's structure, and stops once it's predicted to gain under 8 meV more (16 in r²SCAN, after its first step), so distances may be a few hundredths of an Å off its own minimum, or still the last one's. One k-point can split bonds that should be equal, by as much as 6% for a soft centre in a narrow gap, and so a splitting of that size doesn't show a real distortion. A guest's move off its site may be false too. Orbitals are Kohn–Sham ones at the supercell's one k-point, which misses the band edges, and count from that functional's own valence-band top with no correction for the cell's charge, so they aren't transition levels. The nearest atoms needn't all be bonded.", "host_band_edges_on_r²SCAN's_structure_with_the_mean_potentials_aligned": {"r²SCAN": {"valence_band_top_eV": 0.0, "conduction_band_bottom_eV": 0.57}, "HSE06": {"valence_band_top_eV": -0.23, "conduction_band_bottom_eV": 0.69}}, "host_static_permittivity_in_r²SCAN_principal_values": [12.4, 12.4, 12.4], "r²SCAN": {"moments_and_shares": "within VASP's atomic spheres", "nearest_atoms_of_the_replaced_atom_Å": {"Si": [2.36, 2.36, 2.36, 2.36]}, "by_charge": {"-1": {"no_atom_moved_in_this_functional": true, "nearest_atoms_Å": {"Si": [2.08, 2.08, 2.08, 2.09]}, "guest_off_its_site_Å": 0.01, "largest_move_of_a_host_atom_Å": 0.28, "the_cell's_moment_μB": 0, "highest_filled_orbital": {"eV": -0.1, "percent_on_the_guest": 2}, "lowest_empty_orbital": {"eV": 1.19, "percent_on_the_guest": 0}}}}, "HSE06": {"moments_and_shares": "Hirshfeld's and Voronoi's, in our DFT code", "nearest_atoms_of_the_replaced_atom_Å": {"Si": [2.36, 2.36, 2.36, 2.36]}, "by_charge": {"-1": {"nearest_atoms_Å": {"Si": [2.08, 2.09, 2.09, 2.09]}, "guest_off_its_site_Å": 0.0, "largest_move_of_a_host_atom_Å": 0.28, "the_cell's_moment_μB": 0, "highest_filled_orbital": {"eV": -0.14, "percent_on_the_guest": 2}, "lowest_empty_orbital": {"eV": 1.58, "percent_on_the_guest": 1}}}}, "DD-RSH-CAM": {"moments_and_shares": "Hirshfeld's and Voronoi's, in our DFT code", "nearest_atoms_of_the_replaced_atom_Å": {"Si": [2.36, 2.36, 2.36, 2.36]}, "by_charge": {"-1": {"no_atom_moved_in_this_functional": true, "nearest_atoms_Å": {"Si": [2.08, 2.08, 2.08, 2.09]}, "guest_off_its_site_Å": 0.01, "largest_move_of_a_host_atom_Å": 0.28, "the_cell's_moment_μB": 0, "highest_filled_orbital": {"eV": -0.13, "percent_on_the_guest": 2}, "lowest_empty_orbital": {"eV": 1.5, "percent_on_the_guest": 1}}}}}, "structure": {"host": {"relaxed_in": "r²SCAN", "relaxed_by": "our DFT code", "cell": {"a": 3.886, "c": 5.493}, "sites": [["Ge", "1a", 0, 0, 0], ["Si", "1c", 0.5, 0.5, 0.5], ["Si", "2g", 0, 0.5, 0.2549]], "starting_structure": "an ordered model of a disordered alloy, made by putting other elements into a structure from the Materials Project or the Crystallography Open Database and relaxing it with the learned potential PET-OMat"}, "defect_in_r²SCAN": {"supercell_vectors_Å": [[-3.886, -7.771, -5.493], [3.886, -7.771, 5.493], [-7.771, 3.886, 5.493]], "the_16_nearest_atoms_from_the_guest_by_charge_Å": {"-1": [["Si", 0.0, 1.72, 1.16], ["Si", 0.0, -1.73, 1.16], ["Si", -1.72, 0.0, -1.18], ["Si", 1.71, -0.01, -1.19], ["Ge", 1.89, 1.91, 2.68], ["Ge", -1.89, 1.92, 2.68], ["Ge", -1.89, -1.92, 2.68], ["Ge", -1.91, 1.89, -2.69], ["Ge", -1.91, -1.89, -2.69], ["Ge", 1.92, 1.89, -2.69], ["Ge", 1.89, -1.93, 2.69], ["Si", -3.81, 0.01, 0.0], ["Ge", 1.93, -1.89, -2.7], ["Si", 3.82, -0.01, -0.04], ["Si", 0.01, 3.83, 0.01], ["Si", -0.01, -3.84, 0.0]]}}}, "notes": {"on all the methods": ["Charges from +1 to −1 were calculated, in a supercell of 48 atoms whose images lie 10.3 Å apart. There, at one mean-value k-point, away from Γ, VASP relaxed 21 defect structures with PBEsol, and then, with r²SCAN, the best at each charge that the defect held. A relaxation stops, often at its first step in the second functional, once it is predicted to gain under 4 meV more in the first or 8 meV in the second (16 after its first step), and that gain is counted. One that runs out of steps may have up to 50 meV left. The size correction (after Kumagai and Oba) uses a static permittivity of 12.4. Of the structures in PBEsol, 4 began from random distortions on the reported site, at a charge of −1. Where PBEsol left other forms near the best there, the lowest few were relaxed in r²SCAN too. That stage found no clearly lower state that is counted. Each of two sites of Si had its own search through the charges. The numbers here are for the site Si1, on which the defect costs least in r²SCAN, to within 0.05 eV, at a charge of −1.", "The levels on the other site are only for information, and are from r²SCAN's energies in the first supercell, counted from HSE06's valence-band top. On Si2 it costs 0.11 eV more in mid-gap, and has (0/−1) shallow, about 0.027 eV from the valence-band top by a hydrogen-like model.", "Only the nearest neighbours are listed, so longer bonds may be left out.", "An element's sites are numbered in the order in which the structure lists them.", "Every value leaves out spin–orbit coupling, which in r²SCAN narrows the host's gap by 0.04 eV (7%).", "The host was relaxed with its symmetry kept. On a coarser k-mesh that both codes took, VASP's gap with the supercell's PAW files differs from our DFT code's in HSE06 by +0.010 eV (+1.1%), and in DD-RSH-CAM by +0.031 eV (+3.5%).", "DD-RSH-CAM's share of exact exchange comes from the electronic permittivity in r²SCAN, and wasn't made self-consistent. Fitted to the screening in the random-phase approximation on r²SCAN's bands, its inverse range is 1.23 Å⁻¹.", "The search can still miss a lower structure. In 91 settled defects of a random sample, twelve further random starting structures at each charge that they held lowered the least energy at some Fermi level by over 0.1 eV in 11, in r²SCAN's first supercell. The median of those falls was 0.4 eV (17% of the gap), and the largest 1.9 eV. Counting unstable charges too, 27 of 424 states fell by over 0.1 eV. This record's values include no such further random structures.", "To scale any error here, 0.1 eV is 11% of this crystal's gap in HSE06. The tests and other runs of ours that the methods' notes cite mostly used earlier builds of the programs."], "on r²SCAN": ["Aligned by the mean electrostatic potential, HSE06's valence-band top lies 0.23 eV below r²SCAN's, and its conduction-band bottom 0.12 eV above r²SCAN's, whose gap is 0.57 eV with the supercell's settings. Unless it is said below, a deep level stays put while those edges move, so its depth changes by that edge's shift.", "With r²SCAN, VASP also relaxed the states that are stable or nearly so in a larger supercell, of 96 atoms whose images lie 13.5 Å apart, and corrected them likewise. That changed their energies by −0.04 eV at −1. In that cell they and the perfect crystal were last relaxed with four k-points in place of one, which by itself changed their energies by up to 0.01 eV. The results include those changes, while the structures are the first cell's. Any other charge takes the change of the nearest one that was repeated. Counting from the valence-band top, the first cell alone gave (0/−1) shallow, about 0.027 eV from the valence-band top by a hydrogen-like model.", "The level (0/−1) is shallow: no deeper state of its hole was found by a search that began in PBEsol, and a hydrogen-like model with a calculated band mass of 0.31 free-electron masses binds it by roughly 0.027 eV.", "At a charge of −1, it has 4 Si at 2.08 Å, where Si had 4 Si at 2.36 Å.", "These energies put the crystal 8 meV per atom above its competing phases of other formulas, which is within the functional's error, so it is taken as level with them, which narrows the chemical potentials' range or fixes them.", "The chemical potentials rest on energies at 0 K in r²SCAN, by our DFT code, of the elements, the host and any competing phases, each relaxed within its symmetry and searched for lower magnetic states in small cells. Those phases were picked from lists of known and predicted crystals by earlier calculations and learned potentials' estimates, so one may have been missed. Unmeasured cells that seem to be only the host with a little of the guest weren't counted."], "on HSE06": ["Our DFT code then relaxed the perfect cell and two of the defect's structures in HSE06, on the same lattice. The perfect cell's atoms hardly moved. The valence-band top and the gap of 0.91 eV are HSE06's by our DFT code for the crystal's own cell, whose atoms were relaxed likewise, but on a k-mesh and with its symmetry kept. That narrowed the gap by 0.01 eV.", "At each structure's end our DFT code searched for a lower electronic state, with the net spin free. The atoms were held in that search, so it can miss a state that is lower only once they have moved. For the states that count it found none more than 0.03 eV lower.", "With r²SCAN, VASP also relaxed the states that are stable or nearly so in a larger supercell, of 96 atoms whose images lie 13.5 Å apart, and corrected them likewise. That changed their energies by −0.04 eV at −1. In that cell they and the perfect crystal were last relaxed with four k-points in place of one, which by itself changed their energies by up to 0.01 eV. HSE06 wasn't run in that cell, and its energies at those charges are given the same changes. Any other charge takes the change of the nearest one that was repeated.", "As the Fermi level rises through the gap, the defect's charge goes from 0 to −1. (0/−1) is shallow: no deeper state of its hole was found, and a hydrogen-like model with a calculated band mass of 0.31 free-electron masses binds it by roughly 0.027 eV. No positive state was found to be stable in the gap.", "Counting from the valence-band top, the study from r²SCAN's energies, in HSE06's gap of 0.92 eV on r²SCAN's structure, has (0/−1) shallow, about 0.027 eV from the valence-band top by a hydrogen-like model.", "At a charge of −1, it has 4 Si at 2.09 Å, where Si had 4 Si at 2.36 Å.", "In HSE06 some of the charge is in a band at a charge of 0, so that state is left out.", "The defect's own relaxation in HSE06 gained 0.00 eV at −1.", "These further numbers aren't settled. A state at a charge of 0 isn't counted, since some of the charge is in a band. If it is counted, then by HSE06's own states, at 0 and −1, (0/−1) lies 0.13 eV above the valence-band top. The energy of so spread a hole depends on the cell. At its one k-point, the perfect crystal's highest filled level lies 0.26 eV below the valence-band top, and the hole gains up to 0.13 eV by exchange with itself.", "A shallow level's depth isn't the hybrid's own, since the model takes the mass and permittivity that the study in r²SCAN used."], "on DD-RSH-CAM": ["Our DFT code then relaxed the perfect cell and two of the defect's structures in DD-RSH-CAM, on the same lattice. The perfect cell's atoms hardly moved. The valence-band top and the gap of 0.86 eV are DD-RSH-CAM's by our DFT code for the crystal's own cell, whose atoms were relaxed likewise, but on a k-mesh and with its symmetry kept. That narrowed the gap by 0.03 eV. DD-RSH-CAM's share of exact exchange falls from 100% at short range to 8% at long range, which is the inverse of the crystal's electronic permittivity, and is half way between at 0.4 Å.", "At each structure's end our DFT code searched for a lower electronic state, with the net spin free. The atoms were held in that search, so it can miss a state that is lower only once they have moved. For the states that count it found none more than 0.03 eV lower.", "With r²SCAN, VASP also relaxed the states that are stable or nearly so in a larger supercell, of 96 atoms whose images lie 13.5 Å apart, and corrected them likewise. That changed their energies by −0.04 eV at −1. In that cell they and the perfect crystal were last relaxed with four k-points in place of one, which by itself changed their energies by up to 0.01 eV. DD-RSH-CAM wasn't run in that cell, and its energies at those charges are given the same changes. Any other charge takes the change of the nearest one that was repeated.", "As the Fermi level rises through the gap, the defect's charge goes from 0 to −1. (0/−1) is shallow: no deeper state of its hole was found, and a hydrogen-like model with a calculated band mass of 0.31 free-electron masses binds it by roughly 0.027 eV. No positive state was found to be stable in the gap.", "Counting from the valence-band top, the study from r²SCAN's energies, in HSE06's gap of 0.9 eV, has (0/−1) shallow, about 0.027 eV from the valence-band top by a hydrogen-like model.", "At a charge of −1, it has 4 Si at 2.08 Å, where Si had 4 Si at 2.36 Å.", "In DD-RSH-CAM some of the charge is in a band at a charge of 0, so that state is left out.", "The defect's own relaxation in DD-RSH-CAM gained 0.00 eV at −1.", "These further numbers aren't settled. A state at a charge of 0 isn't counted, since some of the charge is in a band. If it is counted, then by DD-RSH-CAM's own states, at 0 and −1, (0/−1) lies 0.17 eV above the valence-band top. The energy of so spread a hole depends on the cell. At its one k-point, the perfect crystal's highest filled level lies 0.25 eV below the valence-band top, and the hole gains up to 0.16 eV by exchange with itself.", "A shallow level's depth isn't the hybrid's own, since the model takes the mass and permittivity that the study in r²SCAN used."]}, "run_times": ["HSE06 single point, with a search for lower states, in our DFT code (48 atoms): 65 s on 8 vCPUs (AMD EPYC).", "HSE06 relaxation, with a search for lower states, in our DFT code, 3 runs (48 atoms): 47 to 133 s each on 8 vCPUs (AMD EPYC, Intel Xeon).", "HSE06 band edges of the host in our DFT code (4 atoms): 4 s on 16 vCPUs (AMD EPYC).", "HSE06 relaxation of the host's own cell in our DFT code (4 atoms): 11 s on 8 vCPUs (Intel Xeon).", "HSE06 band edges of the host in our DFT code (4 atoms): 14 s on 8 vCPUs (Intel Xeon).", "DD-RSH-CAM single point, with a search for lower states, in our DFT code (48 atoms): 144 s on 8 vCPUs (AMD EPYC).", "DD-RSH-CAM relaxation, with a search for lower states, in our DFT code, 3 runs (48 atoms): 108 to 130 s each on 8 vCPUs (AMD EPYC, Intel Xeon).", "DD-RSH-CAM band edges of the host in our DFT code (4 atoms): 4 s on 16 vCPUs (AMD EPYC).", "DD-RSH-CAM relaxation of the host's own cell in our DFT code (4 atoms): 11 s on 8 vCPUs (AMD EPYC).", "DD-RSH-CAM band edges of the host in our DFT code (4 atoms): 12 s on 8 vCPUs (Intel Xeon).", "HSE06 single point of a reference in our DFT code, 2 runs (2 to 12 atoms): 7 to 18 s each on 8 vCPUs (AMD EPYC).", "r²SCAN single point, with a search for lower states, in our DFT code, 2 runs (48 atoms): 22 to 23 s each on 8 vCPUs (AMD EPYC).", "r²SCAN single point of a reference in our DFT code, 2 runs (2 to 12 atoms): 2 to 5 s each on 8 vCPUs (AMD EPYC)."]}